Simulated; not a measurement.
{"formula": "Sr2MnZrS5", "space_group": "Cmc2_1", "property": "surface energy and band edges", "of": {"face": "(0 0 1)", "terminations": ["half a plane of Sr, with S at 0.17 Å beneath it as cut", "half a plane of Sr, with S at 1.29 Å beneath it as cut"]}, "method": {"name": "r²SCAN on a slab", "program": "dft"}, "notes": ["The cut leaves half of one plane on each side, and a face that ends in a whole plane can have very different values.", "The slab's two sides differ, so its energy and stress are their means, and any pair of numbers is in the order of the terminations.", "The slab is bare and stoichiometric. A learned potential (PET-OMat) chose its cut.", "The remaining notes are on the crystal's structure and ground state.", "r²SCAN can choose the wrong magnetic order, or give one to a crystal that really has none."], "caution": "Some of these results are doubtful; see the notes after them.", "structure": {"cell": {"a": 3.927, "b": 17.093, "c": 12.513}, "sites": [["Sr", "4a", 0, 0.102, 0], ["Sr", "4a", 0, 0.127, 0.3634], ["Mn", "4a", 0, 0.4418, 0.2301], ["Zr", "4a", 0, 0.2127, 0.6528], ["S", "4a", 0, 0.062, 0.6238], ["S", "4a", 0, 0.2803, 0.014], ["S", "4a", 0, 0.3033, 0.2914], ["S", "4a", 0, 0.3581, 0.6743], ["S", "4a", 0, 0.501, 0.3972]], "relaxed_in": "r²SCAN", "starting_structure": "a calculated one from the Alexandria database", "slab": {"atoms": 72, "thickness_A": 25.0, "surface_cell": {"a": 7.86, "b": 8.77, "gamma": 77.1}}}, "values": {"mean_surface_energy_J_per_m2": null, "ionisation_energy_eV": null, "electron_affinity_eV": null}, "ground_state": {"method": "r²SCAN", "program": "dft", "energy_above_hull_meV_per_atom": 19, "magnetic_order": "antiferromagnetic"}, "notes_on_the_results": {"notes": ["As cut, the slab seems to have an electric field inside, from a polar cut or from charge that passes between its sides, and it wasn't relaxed. Another termination of this face needn't have one. Such a field tilts a slab's levels, and makes its energy depend on its thickness. So its figures are unreliable, and none is given as a value.", "The cut breaks 17.9 Sr–S (2.93 to 3.44 Å) bonds per nm², besides 3.0 Sr–S (3.65 Å) contacts, for the two new faces together.", "The remaining notes are on the crystal's structure and ground state.", "Without a U, the gap in r²SCAN of a compound with moments on an open d shell can be several times too narrow."], "on_the_method": {"known_error": "None applies, since it gives no value."}}, "run_times": {"this_property": ["The learned potential PET-OMat, first guess at the structure, which DFT may not use (36 atoms): 10 s on 4 vCPUs (AMD EPYC).", "The learned potential PET-OMat, screening and relaxations of candidate slabs, 7 runs: from 11 s (at most 96 atoms) to 4.6 min (at most 200 atoms, 7 faces) on 16 vCPUs, summing to 16 min.", "r²SCAN relaxation in a fixed cell, 6 runs (spin-polarised, cell with vacuum): from 59 s (72 atoms, 6 k-points, 5 steps) to 11 min (108 atoms, 6 k-points, 6 steps) on 16 vCPUs, summing to 23 min.", "r²SCAN single point, 23 runs (spin-polarised): from 17 s (36 atoms, 18 k-points) to 9.7 min (72 atoms, 49 k-points, cell with vacuum) on 16 vCPUs, summing to 64 min.", "r²SCAN single point, 4 runs (spin-polarised, cell with vacuum): from 7.2 min (108 atoms, 28 k-points) to 24 min (144 atoms, 21 k-points) on 32 vCPUs (Intel Xeon), summing to 54 min.", "r²SCAN single point with band energies, 4 runs (spin-polarised): from 12 s (36 atoms, 8 k-points, bands at 1 k-point) to 8.6 min (108 atoms, 9 k-points, bands at 14 k-points, cell with vacuum) on 16 vCPUs (AMD EPYC), summing to 22 min.", "HSE06 single point (36 atoms, 8 k-points, spin-polarised): 68 s on 32 vCPUs (Intel Xeon).", "HSE06 single point, 2 runs (72 atoms, spin-polarised, cell with vacuum): 11 min (6 k-points) and 16 min (4 k-points) on 16 vCPUs.", "Together these used 70 vCPU-hours.", "These runs were for 9 cuts of its faces together."]}}